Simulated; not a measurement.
{"formula": "RbPbI3", "space_group": "Pnma", "property": "band gap", "method": {"name": "HSE06, without phonons or spin–orbit coupling, but for the values that name the coupling", "program": "dft", "known_error": "In our tests on 56 compounds of Tl, Pb or Bi, HSE06 without spin–orbit coupling missed the measured gap by 0.5 eV on average, and was usually too wide."}, "notes": ["HSE06's band edges were sought on its k-mesh, at points where the ground state's bands lie at or near their edges, and where its own levels pointed to a narrower gap. So a place that symmetry doesn't fix is usually taken from those bands, and is only rough.", "The change that spin–orbit coupling makes to the gap is from HSE06 made self-consistent with it.", "HSE06's band edges weren't searched for again with the coupling, so its gap with that may really be narrower.", "If this is a halide perovskite, its gap with the coupling is far too narrow: in our tests by 0.5 eV with germanium, and in static cubic cells by 1.1 to 2.1 with tin and 1.5 with lead.", "Coordinates of k are in the reciprocal axes of the conventional cell."], "caution": "The crystal's structure or ground state is in some doubt; see the notes after the results.", "values": {"band_gap_eV": 3.13, "gap_type": "indirect", "valence_top_at": "near k = (0, 0.17, 0)", "conduction_bottom_at": "zone-boundary point k = (0.5, 0, 0)", "least_direct_gap_eV": 3.2, "least_direct_gap_at": "near k = (0.42, 0, 0)", "band_gap_with_spin_orbit_eV": 2.44, "least_direct_gap_with_spin_orbit_eV": 2.49}, "structure": {"cell": {"a": 10.233, "b": 4.769, "c": 17.35}, "sites": [["Rb", "4c", 0.0866, 0.25, 0.1748], ["Pb", "4c", 0.3342, 0.25, 0.9412], ["I", "4c", 0.1917, 0.25, 0.7847], ["I", "4c", 0.3429, 0.25, 0.5104], ["I", "4c", 0.4722, 0.25, 0.1165]], "relaxed_in": "r²SCAN+rVV10", "starting_structure": "a calculated one from the Materials Project"}, "ground_state": {"method": "r²SCAN+rVV10", "program": "dft", "energy_above_hull_meV_per_atom": 0, "band_gap_eV": 2.76, "band_gap_with_spin_orbit_eV": 2.09, "magnetic_order": "none"}, "notes_on_the_results": {"notes": ["The remaining notes are on the crystal's structure and ground state.", "The ground state's band edges weren't searched for again with spin–orbit coupling, so its gap with that may be too wide."]}, "run_times": {"this_property": ["HSE06 single point with band energies, 2 runs (20 atoms): 25 s (6 k-points, bands at 3 k-points) and 45 s (10 k-points, bands at 9 k-points) on 32 vCPUs (AMD EPYC).", "HSE06+SOC single point with band energies (20 atoms, 6 k-points, bands at 3 k-points): 2.1 min on 32 vCPUs (AMD EPYC).", "Together these used 1.7 vCPU-hours."]}}